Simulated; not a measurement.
{"formula": "Ni9SbAs2", "space_group": "P4/mmm", "property": "electric field gradients and quadrupole couplings", "method": {"name": "r²SCAN", "program": "our DFT code", "known_error": "In our tests on 74 crystals, none a known magnet or with a U, 83 quadrupole couplings lay typically 10% from the measured ones, but small ones can be far off, and in four salts with nearly degenerate d orbitals Fe's Mössbauer splittings were mostly 1.6 to 3 times too large."}, "notes": ["The gradients are for atoms at rest. Vzz is the tensor's principal value of largest size. A coupling is the size of eQVzz/h, for the isotope's tabulated quadrupole moment Q (Stone, IAEA, INDC(NDS)-0833, 2021). A site's number counts its element's sites in the structure's order.", "Spin–orbit coupling is left out, which can move the gradients at and beside Sb. In our tests it moved some heavy elements' by next to nothing, and Bi's in Bi₂Se₃ by over half.", "The gradient at Ni1, Ni2, Ni3 and Ni4 is less sure than the known error says. In our repeats of gradients over 0.3 × 10²¹ V/m² that passed our other checks, our DFT code's and VASP's sizes differed by over a quarter at 17 of 48 sites of Ni and 12 of 44 of Ir, against 4% of all others.", "The gradients are those of the magnetic state, whose order, uneven filling of the orbitals or slight distortion can give a site a gradient or an asymmetry that the structure's symmetry forbids. Where it makes a site's atoms differ, the largest is given. An NQR line leaves out the hyperfine field of that order, which would split it."], "caution": "Some of these results are doubtful; see the notes after them.", "structure": {"cell": {"a": 3.617, "c": 10.762}, "sites": [["Ni", "1a", 0, 0, 0], ["Ni", "2e", 0, 0.5, 0.5], ["Ni", "2g", 0, 0, 0.3387], ["Ni", "4i", 0, 0.5, 0.1766], ["Sb", "1c", 0.5, 0.5, 0], ["As", "2h", 0.5, 0.5, 0.337]], "relaxed_in": "r²SCAN", "starting_structure": "a calculated one from the Alexandria database"}, "values": {"sites": {"Ni1": {"Vzz_1e21_V_per_m2": -5.44, "asymmetry": 0.0, "isotope": "61Ni", "quadrupole_coupling_size_MHz": 21.3, "highest_NQR_line_MHz": 10.7}, "Ni2": {"Vzz_1e21_V_per_m2": -4.88, "asymmetry": 0.12, "isotope": "61Ni", "quadrupole_coupling_size_MHz": 19.1, "highest_NQR_line_MHz": 9.58}, "Ni3": {"Vzz_1e21_V_per_m2": -5.02, "asymmetry": 0.0, "isotope": "61Ni", "quadrupole_coupling_size_MHz": 19.7, "highest_NQR_line_MHz": 9.83}, "Ni4": {"Vzz_1e21_V_per_m2": -5.16, "asymmetry": 0.02, "isotope": "61Ni", "quadrupole_coupling_size_MHz": 20.2, "highest_NQR_line_MHz": 10.1}, "Sb": {"Vzz_1e21_V_per_m2": 1.65, "asymmetry": 0.0, "isotope": "121Sb", "quadrupole_coupling_size_MHz": 21.6, "highest_NQR_line_MHz": 6.49}, "As": {"Vzz_1e21_V_per_m2": -1.01, "asymmetry": 0.0, "Vzz_axis": "along c", "isotope": "75As", "quadrupole_coupling_size_MHz": 7.57, "highest_NQR_line_MHz": 3.79}}}, "ground_state": {"method": "r²SCAN", "program": "our DFT code", "energy_above_hull_meV_per_atom": 72, "magnetic_order": "ferromagnetic", "kind_of_order_is_decided_in_this_method": false}, "notes_on_the_results": {"notes": ["At As, a coarser mesh of k-points changes the gradient by 6%.", "By Löwdin's projections, As's p orbital along the axis of Vzz holds 1.26 electrons, and the two across it 1.27 each on average. These counts move charge from anions to cations, so they compare only between sites with like neighbours, and to about 0.03 electron. In our tests an imbalance of under 0.2 electron followed the gradient poorly.", "At Ni1, Ni2, Ni3, Ni4 and Sb, a coarser mesh of k-points may change the gradient by up to a quarter, or by 0.04 × 10²¹ V/m² where it is small.", "The remaining notes are on the crystal's structure and ground state.", "The magnetic order is undecided, since the lowest states are too close to rank with confidence. DFT often gives a metal weak moments that the real one lacks, so this one's may not be real."]}, "run_times": {"this_property": ["Our DFT code, r²SCAN single point with electric field gradients, 2 runs (12 atoms, spin-polarised): 55 s (588 k-points) and 2.0 min (1,296 k-points) on 16 vCPUs (Intel Xeon).", "Our DFT code, r²SCAN single point (12 atoms, 588 k-points, spin-polarised): 58 s on 16 vCPUs (AMD EPYC).", "Together these used 62 vCPU-minutes."]}}